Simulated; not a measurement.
{"formula": "Ba2LaNbO6", "space_group": "C2/m", "property": "phonon spectrum", "method": {"name": "harmonic phonons by finite displacements in r²SCAN", "program": "Our DFT code for the forces and phonopy 4.13 for the interpolation, with our own scripts for the force constants and sums", "known_error": "In our tests of r²SCAN, 11 of 136 crystals with a measured structure had an imaginary mode, and in 7 crystals whose lowest mode was at 20i to 73i cm⁻¹, VASP's lay within 9 cm⁻¹ of it."}, "notes": ["The force constants are from frozen waves at 6 distinct wavevectors, on a superlattice that is at least 12 Å across.", "The LO–TO splitting is from Born charges and ε∞ found by perturbation theory in our DFT code with r²SCAN.", "The zone's boundary is listed only where a wave doubles the cell.", "A negative frequency is an imaginary one.", "Wavevectors q are in the reciprocal axes of the conventional cell.", "The remaining notes are on the crystal's structure and ground state.", "In a wide-gap oxide of Ti, V, Nb, Ta, Mo or W, the gap in r²SCAN is typically 0 to 15% below the measured edge of absorption, by our tests."], "caution": "Some of these results are doubtful; see the notes after them.", "values": {"has_imaginary_modes": true, "most_imaginary_frequency_cm-1": -15, "most_imaginary_at": "q = (1, 0, 0)", "highest_frequency_cm-1": 765, "optical_frequencies_at_gamma_cm-1": [64, 65, 84, 98, 106, 108, 109, 126, 141, 141, 161, 164, 196, 204, 245, 285, 291, 298, 356, 360, 379, 441, 444, 462, 489, 493, 763], "frequencies_at_zone_boundary_cm-1": {"q = (1, 0, 0)": [-15, 48, 61, 81, 88, 100, 104, 105, 112, 112, 143, 150, 174, 180, 180, 208, 228, 234, 316, 324, 334, 352, 403, 409, 432, 438, 468, 496, 647, 749], "q = (1/2, 1/2, 0)": [44, 64, 69, 75, 80, 89, 104, 121, 132, 151, 153, 164, 170, 178, 194, 212, 228, 240, 295, 308, 336, 358, 384, 389, 457, 470, 475, 488, 687, 742], "q = (0, 0, 1/2)": [45, 55, 57, 71, 77, 82, 87, 110, 128, 147, 148, 164, 164, 170, 189, 189, 232, 256, 288, 294, 335, 345, 401, 406, 462, 468, 479, 483, 685, 744], "q = (1, 0, 1/2)": [47, 60, 67, 70, 70, 79, 84, 122, 127, 153, 158, 160, 165, 166, 187, 195, 226, 250, 292, 295, 341, 352, 401, 408, 462, 463, 479, 480, 688, 742], "q = (1/2, 1/2, 1/2)": [56, 61, 73, 78, 81, 95, 99, 102, 108, 128, 145, 154, 179, 182, 190, 192, 215, 239, 318, 322, 328, 339, 403, 406, 438, 443, 453, 497, 655, 746]}, "dispersion_cm-1": {"(ζ, 0, 0)": {"ζ = 0": [0, 0, 0, 64, 65, 84, 98, 106, 109, 118, 126, 141, 160, 164, 196, 204, 215, 253, 285, 297, 356, 360, 367, 379, 444, 461, 489, 493, 653, 763], "ζ = 1/2*": [-31, 55, 64, 84, 87, 93, 97, 102, 118, 125, 135, 155, 172, 177, 185, 202, 217, 244, 298, 311, 346, 367, 384, 391, 451, 468, 477, 507, 664, 763], "ζ = 7/12*": [-31, 59, 61, 83, 87, 97, 102, 104, 119, 123, 137, 157, 173, 179, 179, 201, 222, 242, 300, 316, 343, 364, 390, 396, 450, 466, 472, 506, 663, 760], "ζ = 1": [-15, 48, 61, 81, 88, 100, 104, 105, 112, 112, 143, 150, 174, 180, 180, 208, 228, 234, 316, 324, 334, 352, 403, 409, 432, 438, 468, 496, 647, 749]}, "(0, ζ, 0)": {"ζ = 0": [0, 0, 0, 64, 65, 98, 106, 108, 109, 113, 126, 141, 157, 161, 186, 204, 235, 245, 291, 298, 351, 356, 360, 379, 441, 462, 489, 493, 658, 763], "ζ = 1/2*": [47, 55, 70, 74, 85, 99, 99, 115, 131, 133, 146, 163, 172, 176, 193, 210, 228, 235, 293, 307, 330, 363, 386, 391, 434, 460, 469, 483, 671, 738], "ζ = 1": [-15, 48, 61, 81, 88, 100, 104, 105, 112, 112, 143, 150, 174, 180, 180, 208, 228, 234, 316, 324, 334, 352, 403, 409, 432, 438, 468, 496, 647, 749]}, "(0, 0, ζ)": {"ζ = 0": [0, 0, 0, 64, 65, 84, 98, 106, 109, 109, 128, 141, 144, 164, 196, 204, 229, 251, 285, 295, 356, 360, 375, 379, 444, 451, 489, 493, 661, 763], "ζ = 1/4*": [24, 44, 67, 75, 83, 87, 95, 100, 109, 120, 124, 151, 155, 167, 183, 216, 227, 251, 282, 292, 348, 354, 389, 393, 448, 456, 490, 491, 668, 758], "ζ = 1/2": [45, 55, 57, 71, 77, 82, 87, 110, 128, 147, 148, 164, 164, 170, 189, 189, 232, 256, 288, 294, 335, 345, 401, 406, 462, 468, 479, 483, 685, 744]}}, "density_of_states": {"bin_width_cm-1": 40, "percent_of_modes": [1, 14, 13, 12, 11, 6, 3, 6, 7, 4, 4, 9, 4, 0, 0, 0, 3, 0, 3, 0], "percent_imaginary": 0.1}, "mean_frequency_cm-1": null, "zero_point_energy_meV_per_atom": null, "vibrational_entropy_J_per_K_mol_atoms": null, "isochoric_heat_capacity_J_per_K_mol_atoms": null}, "structure": {"cell": {"a": 10.529, "b": 6.092, "c": 6.171, "beta": 125.13}, "sites": [["Ba", "4i", 0.2478, 0, 0.7407], ["La", "2a", 0, 0, 0], ["Nb", "2d", 0, 0.5, 0.5], ["O", "4i", 0.2738, 0, 0.2012], ["O", "8j", 0.0402, 0.2687, 0.3152]], "relaxed_in": "r²SCAN", "starting_structure": "a measured one from the Crystallography Open Database"}, "ground_state": {"method": "r²SCAN", "program": "our DFT code", "energy_above_hull_meV_per_atom": 0, "magnetic_order": "none"}, "notes_on_the_results": {"notes": ["There are imaginary modes at 1 of the 6 wavevectors that were calculated. The lowest calculated mode is 15i cm⁻¹ at the zone-boundary point q = (1, 0, 0). It has 56% of its kinetic energy on Ba and 44% on O. O moves furthest. So the crystal would probably distort at 0 K, unless zero-point motion prevents it. Heat can make such a structure stable, which harmonic phonons can't show. The interpolation between the waves goes down to 31i cm⁻¹, which may be its own error.", "The optical frequencies at Γ are without the shift of the longitudinal modes, which takes none above the highest.", "The sums over the modes don't count as values, since they need every mode to be real. With every imaginary mode, which is 0.1% of all, taken as a real one of the same size, the sums over the zone give a mean frequency of 258 cm⁻¹, a zero-point energy of 48.1 meV per atom, and at 298 K an entropy of 28.2 and a heat capacity of 21.2 J/(K·mol of atoms). The lowest gap in the spectrum runs from 256 to 276 cm⁻¹.", "The dispersion's lines are in the reciprocal axes of the conventional cell, and run from Γ up to the wave that doubles the primitive cell. A point with * is interpolated, which is least sure for the lowest branches, and can make a real mode imaginary. At ζ = 0 the longitudinal modes have their shift for that direction. A mode with * that lies below the lowest calculated one may be the interpolation's own error. Here the interpolation may well make the lowest modes too soft."]}, "run_times": {"this_property": ["Our DFT code, r²SCAN single point, 85 runs: from 9 s (10 atoms, 4×4×4 k-mesh) to 43 s (20 atoms, 32 k-points) on 4 vCPUs (AMD EPYC), summing to 32 min.", "Our DFT code, r²SCAN DFPT permittivity and Born charges with their ground state (10 atoms, 60 k-points, further k-points of its own for the field's response): 10 s on 16 vCPUs (AMD EPYC).", "phonopy, phonon spectrum and thermal properties from given force constants (10 atoms): 6 s on 4 vCPUs (AMD EPYC).", "phonopy, phonon density of states from given force constants (10 atoms): 4 s on 4 vCPUs (AMD EPYC).", "phonopy, phonon dispersion from given force constants (10 atoms): 2 s on 4 vCPUs (AMD EPYC).", "Together these used 2.2 vCPU-hours."]}}